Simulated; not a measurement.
{"formula": "VMoTe4", "space_group": "P-6m2", "property": "band gap and magnetic moments under pressure", "method": {"name": "r²SCAN+rVV10, from cells of slightly less and more volume with the shape and atoms relaxed, at 0 K", "program": "dft", "known_error": "In our tests of r²SCAN on nine mostly stiff crystals without moments, the gap's dE/d ln V was on average 1.0 eV from the measured one and its dE/dP 7 meV per GPa, though a soft crystal's error per GPa can be many times that, and those tests say nothing of a magnet's slopes."}, "notes": ["Its molecules, chains or layers are only weakly bound to one another, so the modulus, and any slope per GPa, is rough.", "The slopes leave out spin–orbit coupling, which can change them.", "The remaining notes are on the crystal's structure and ground state.", "r²SCAN+rVV10 can choose the wrong magnetic order, or give one to a crystal that really has none."], "caution": "The crystal's structure or ground state is in some doubt; see the notes after the results.", "structure": {"cell": {"a": 3.571, "c": 14.067}, "sites": [["V", "1a", 0, 0, 0], ["Mo", "1d", "1/3", "2/3", 0.5], ["Te", "2g", 0, 0, 0.3732], ["Te", "2h", "1/3", "2/3", 0.1239]], "relaxed_in": "r²SCAN+rVV10", "starting_structure": "a calculated one from the Open Quantum Materials Database"}, "values": {"gap_slope_with_pressure_meV_per_GPa": -37.7, "gap_slope_with_log_volume_eV": 1.17, "least_direct_gap_slope_with_log_volume_eV": -1.15, "log_moment_slope_with_log_volume": 0.61, "hydrostatic_bulk_modulus_GPa": 31.2}, "ground_state": {"method": "r²SCAN+rVV10", "program": "dft", "energy_above_hull_meV_per_atom": 70, "band_gap_eV": 0.11, "band_gap_with_spin_orbit_eV": 0.08, "magnetic_order": "ferromagnetic", "kind_of_order_is_decided_in_this_method": false}, "notes_on_the_results": {"notes": ["With 1% less and more volume (steps of 0.01 in ln V), and the shape and atoms relaxed, in the same magnetic order, the pressure changes by +0.33 and −0.30 GPa, which is a bulk modulus of 31.2 GPa. Each 1% of volume changes a by 0.16% and c by 0.68%.", "The r²SCAN+rVV10 gap changes by −13 meV when squeezed and by +11 meV when stretched, so dE/d ln V is 1.17 eV and dE/dP is −37.7 meV per GPa.", "The least direct gap changes by +12 meV when squeezed and by −11 meV when stretched, so its dE/d ln V is −1.15 eV and its dE/dP is 36.7 meV per GPa.", "The integral of the spin density's size, which is 0.29 μB per atom, changes by −0.62% when squeezed and by +0.61% when stretched, so d ln m/d ln V is 0.61. The net moment doesn't change.", "The remaining notes are on the crystal's structure and ground state.", "The magnetic order is undecided, since the lowest states are too close to rank with confidence.", "Calculated moments can open a gap as narrow as this crystal's in one that is really a metal, as r²SCAN's do in TaSe₂, though a real gap may also be wider."]}, "run_times": {"this_property": ["r²SCAN+rVV10 relaxation in a fixed cell, 5 runs (6 atoms, 363 k-points, spin-polarised): from 10 s (1 step) to 18 s (4 steps) on 16 vCPUs (AMD EPYC), summing to 65 s.", "r²SCAN+rVV10 single point with band energies, 3 runs (6 atoms, 363 k-points, bands at 94 k-points, spin-polarised): 13 to 18 s each on 16 vCPUs (AMD EPYC), summing to 47 s.", "Together these used 30 vCPU-minutes."]}}